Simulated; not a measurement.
{"formula": "HgBeTe2", "space_group": "Pna2_1", "property": "electric field gradients and quadrupole couplings", "method": {"name": "r²SCAN+rVV10", "program": "dft", "known_error": "These runs use's own PAW data, which differ from the ground state's."}, "notes": ["The gradients are for atoms at rest. Vzz is the tensor's principal value of largest size. A coupling is the size of eQVzz/h, for the isotope's tabulated quadrupole moment Q (Stone, IAEA, INDC(NDS)-0833, 2021). A site's number counts its element's sites in the structure's order.", "Spin–orbit coupling is left out, which can move the gradients at and beside Hg and Te. In our tests it moved some heavy elements' by next to nothing, and Bi's in Bi₂Se₃ by over half.", "We haven't compared a gradient at Hg with measurement, so the known error doesn't cover it.", "The remaining notes are on the crystal's structure and ground state.", "The gap in r²SCAN+rVV10 is typically 20 to 30% too narrow, by our tests.", "With spin–orbit coupling a gap in r²SCAN+rVV10 is usually too narrow, so it needn't be nearer the real one than the gap without."], "values": {"sites": {"Hg": {"Vzz_1e21_V_per_m2": 3.84, "asymmetry": 0.57, "Vzz_axis": "at 80° to its shortest bond (to Te)", "isotope": "201Hg", "quadrupole_coupling_size_MHz": 35.9, "highest_NQR_line_MHz": 18.9}, "Be": {"Vzz_1e21_V_per_m2": 0.035, "asymmetry": 0.13, "isotope": "9Be", "quadrupole_coupling_size_MHz": 0.044, "highest_NQR_line_MHz": 0.022}, "Te1": {"Vzz_1e21_V_per_m2": -7.78, "asymmetry": 0.49}, "Te2": {"Vzz_1e21_V_per_m2": -10.3, "asymmetry": 0.64}}}, "structure": {"cell": {"a": 7.326, "b": 8.576, "c": 7.052}, "sites": [["Hg", "4a", 0.0863, 0.1244, 0], ["Be", "4a", 0.0735, 0.6259, 0.0058], ["Te", "4a", 0.0599, 0.6013, 0.6588], ["Te", "4a", 0.1067, 0.1481, 0.6034]], "relaxed_in": "r²SCAN+rVV10", "starting_structure": "a calculated one from the Alexandria database"}, "ground_state": {"method": "r²SCAN+rVV10", "program": "dft", "energy_above_hull_meV_per_atom": 14, "magnetic_order": "none"}, "run_times": {"this_property": ["r²SCAN+rVV10 single point with electric field gradients (16 atoms, 96 k-points): 78 s on 4 vCPUs (Intel Xeon)."]}}